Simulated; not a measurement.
{"formula": "HgBeTe2", "space_group": "I-42d", "property": "point defect", "of": {"defect": "Sm on Hg's site"}, "method": {"name": "HSE06 supercell at one k-point, with the atoms held where r²SCAN+rVV10 left them after a search in PBEsol, and corrected for its size, with the 4f electrons of Sm held in the core, as many as Sm³⁺ has", "program": "VASP 6.6.1, with our DFT code for the band gap and the permittivities, and pydefect 0.10.1 for the correction", "known_error": "This sort of defect wasn't checked systematically, but donors' levels deeper than 0.1 eV were 0.3 eV from measured ones on average, and anion vacancies' 0.5 eV; any level at which the 4f shell of Sm gains or loses an electron is missing, and so is any charge that needs one."}, "notes": ["Charges from +1 to −1 were calculated, in a supercell of 48 atoms whose images lie 11.3 Å apart. There, at one mean-value k-point, away from Γ, VASP relaxed eleven defect structures with PBEsol, and then, with r²SCAN+rVV10, the best at each charge that the defect held. A relaxation stops, often at its first step in the second functional, once it is predicted to gain under 4 meV more in the first or 8 meV in the second, and that gain is counted. One that runs out of steps may have up to 50 meV left. The size correction (after Kumagai and Oba) uses a static permittivity of 14.5 to 15.0 by axis.", "The 4f electrons of Sm are held in the core, so any band edge, level or trapping that they would bring is left out.", "The remaining notes are on the crystal's structure and ground state.", "The gap in r²SCAN+rVV10 is typically 20 to 30% too narrow, by our tests.", "With spin–orbit coupling a gap in r²SCAN+rVV10 is usually too narrow, so it needn't be nearer the real one than the gap without."], "caution": "Some of these results are doubtful; see the notes after them.", "values": {"host_band_gap_eV": 1.91, "stable_charges": null, "transition_levels": [{"charges": "+1/-1", "above_valence_band_eV": null, "below_conduction_band_eV": null}]}, "structure": {"cell": {"a": 6.127, "c": 11.804}, "sites": [["Hg", "4a", 0, 0, 0], ["Be", "4b", 0, 0, 0.5], ["Te", "8d", 0.3021, 0.25, 0.125]], "relaxed_in": "r²SCAN+rVV10", "starting_structure": "a calculated one from the Alexandria database"}, "ground_state": {"method": "r²SCAN+rVV10", "program": "our DFT code", "energy_above_hull_meV_per_atom": 13, "magnetic_order": "none"}, "notes_on_the_results": {"notes": ["VASP then ran HSE06 on two of the defect's structures and on the perfect cell, with the atoms held. Those are the states that were stable in r²SCAN or might become so, and the hybrid hasn't tested any other charge. The valence-band top is the perfect cell's highest level, moved by r²SCAN's step from its k-point to the true top, and the gap of 1.9 eV is HSE06's by our DFT code. These values leave out spin–orbit coupling, which narrows the ground state's gap by 0.27 eV.", "As the Fermi level rises through the gap, the defect's charge seems to go from +1 to −1. (+1/−1) isn't settled: at a charge of 0, the search for a trapped electron found only one that has at most a quarter of its orbital on any one atom, and whose depth this method can't give. Such a carrier can still be a small polaron that one atom shares with its neighbours. By r²SCAN or r²SCAN+rVV10, with the self-interaction taken out, most that we examined had over two thirds of their orbital on seven atoms. Whatever that state's energy, the charges +1 and −1 cross 1.31 eV above the valence-band top and 0.59 eV below the conduction-band bottom, so the donor level is at least that deep. The charge of −1 may not be stable at all, since the state at a charge of 0 may lie lower.", "Counting from the valence-band top, the study from r²SCAN+rVV10's energies, in the same gap, has (+1/−1) unsettled at 1.23 eV.", "At a charge of +1, it has 6 Te at 2.97 to 3.53 Å, 2 Be at 3.10 to 3.17 Å and 1 Hg at 3.20 Å, where Hg had 4 Te at 2.82 Å (of which 1 Te is now 4.32 Å away), and lies 1.9 Å off the site. At a charge of −1, it has 1 Hg at 2.86 Å, 6 Te at 3.02 to 3.41 Å and 2 Be at 3.22 to 3.27 Å, where Hg had 4 Te at 2.82 Å (of which 1 Te is now 4.91 Å away), and lies 2.3 Å off the site.", "At a charge of −1 it has moved so far that it is really an interstitial beside a vacancy. This Sm has its usual valence at a charge of +1, so at −1 the last electrons may be trapped on the host's atoms beside it. Only the nearest neighbours are listed, so longer bonds may be left out."]}, "run_times": {"this_property": ["Our DFT code, r²SCAN single point, 2 runs (8 atoms): 9 s (75 k-points) and 15 s (200 k-points) on 4 vCPUs (AMD EPYC).", "Our DFT code, r²SCAN single point with band energies, 3 runs (8 atoms): from 8 s (5×5×5 k-mesh, bands at 4 k-points) to 14 s (75 k-points, bands at 19 k-points) on 4 vCPUs (AMD EPYC), summing to 36 s.", "Our DFT code, HSE06 single point with band energies (8 atoms, 75 k-points, bands at 3 k-points): 49 s on 16 vCPUs (AMD EPYC).", "Our DFT code, r²SCAN DFPT Γ-point phonons, permittivity and Born charges with their ground state (8 atoms, 5×5×5 k-mesh, 7×7×7 k-mesh for the density and further k-points of its own for the field's response): 84 s on 16 vCPUs (AMD EPYC).", "pydefect, finite-size charge corrections, 15 runs: 1 to 3 s each on 4 vCPUs, summing to 33 s.", "Its runs, timed or not, include those on the perfect crystal, and the semilocal search for the defect's structures."]}}